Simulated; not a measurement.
{"formula": "CaMg(CO3)2", "space_group": "R-3", "property": "point defect", "of": {"defect": "interstitial O"}, "method": {"name": "r²SCAN supercell at one k-point, searched from several starting structures in PBEsol, corrected for its size, and set against HSE06's band edges", "program": "VASP 6.6.1, with our DFT code for the band edges and the permittivity, and pydefect 0.10.1 for the correction", "known_error": "This sort of defect wasn't checked systematically, but donors' levels deeper than 0.1 eV were 0.4 eV from measured ones on average, and anion vacancies' 0.6 eV; formation energies were 0.5 eV off for Schottky and Frenkel pairs, nearly all in halides, and a like calculation of neutral oxygen vacancies was 0.8 eV off."}, "notes": ["Charges from +2 to −2 were calculated, in a supercell of 80 atoms whose images lie 9.6 Å apart. There, at one mean-value k-point, away from Γ, VASP relaxed 16 defect structures with PBEsol, and then, with r²SCAN, the best at each charge that the defect held. A relaxation stops, often at its first step in the second functional, once it is predicted to gain under 4 meV more in the first or 8 meV in the second, and that gain is counted. One that runs out of steps may have up to 50 meV left. The size correction (after Kumagai and Oba) uses a static permittivity of 6.4 to 8.0 by axis.", "The remaining notes are on the crystal's structure and ground state.", "The gap in r²SCAN is typically 20 to 30% too narrow, by our tests."], "caution": "Some of these results are doubtful; see the notes after them.", "values": {"host_band_gap_eV": 7.21, "stable_charges": [2, 1, 0, -2], "further_charges_may_be_stable": true, "transition_levels": [{"charges": "+2/+1", "above_valence_band_eV": 0.09, "below_conduction_band_eV": 7.12}, {"charges": "+1/0", "above_valence_band_eV": 0.94, "below_conduction_band_eV": 6.27}, {"charges": "0/-2", "above_valence_band_eV": 2.97, "below_conduction_band_eV": 4.24}], "formation_energy_with_fermi_level_at_valence_band_top_eV": {"+2": 2.32, "+1": 2.4, "0": 3.34, "-1": 6.4, "-2": 9.27}, "formation_energy_with_fermi_level_in_mid_gap_eV": 2.06, "growth_for_these_energies": {"favours_the_defect": "most", "chemical_potentials_from_elements_at_0_K_eV": {"O": -1.1}, "in_equilibrium_with": ["O₂ gas at 1000 K and 1 bar"]}, "opposite_growth": {"chemical_potentials_from_elements_at_0_K_eV": {"O": -2.58}, "in_equilibrium_with": ["elemental C", "solid CaCO₃ from the Materials Project", "solid MgO from the Materials Project"], "adds_to_formation_energy_eV": 1.48}, "unpaired_electrons": {"+2": 0, "+1": 1, "0": 0, "-2": 0}}, "structure": {"cell": {"a": 4.81, "c": 15.937}, "sites": [["Ca", "3a", 0, 0, 0], ["Mg", "3b", 0, 0, 0.5], ["C", "6c", 0, 0, 0.2427], ["O", "18f", 0.0342, 0.2826, 0.2437]], "relaxed_in": "r²SCAN", "starting_structure": "a measured one from the Crystallography Open Database"}, "ground_state": {"method": "r²SCAN", "program": "our DFT code", "energy_above_hull_meV_per_atom": 0, "magnetic_order": "none"}, "notes_on_the_results": {"notes": ["Aligned by the mean electrostatic potential, HSE06's valence-band top lies 0.92 eV below r²SCAN's, and its conduction-band bottom 0.47 eV above r²SCAN's, whose gap is 5.83 eV with the supercell's settings. Unless it is said below, a deep level stays put while those edges move, so its depth changes by that edge's shift.", "The level (0/−2) takes more than one electron at once, but there the charge −1 lies 0.09 eV higher, so near that a negative U isn't shown.", "At a charge of −2, it has 1 C at 1.35 Å and 1 Mg at 2.04 Å, and 2 O atoms have moved 0.7 to 0.8 Å away from it. At a charge of 0, it has 1 O at 1.43 Å. At a charge of +1, with one unpaired electron and 44% of the atoms' spin on one O, it has 1 O at 1.37 Å. At a charge of +2, it has 1 O at 1.37 Å and 1 C at 1.40 Å, and one O atom has moved 0.7 Å away from it.", "From its element at 0 K, whatever else that would form, it costs 1.10 eV less.", "At a charge of 0 the defect can capture an electron from the conduction-band bottom, which frees 4.15 eV. Its luminescence isn't settled, since with the atoms held the charge of −1 didn't stay on the defect, so these numbers are only for information. The atoms then rearrange, by 13.2 amu^½ Å in mass-weighted distance, and give 4.15 eV to phonons, which is more than that, so it gives off no light. Of that relaxation, 0.28 eV is the correction for the cell's size, mostly for the ions' polarisation beyond it. The motion and its forces are only those within the cell. An atom moves by 1.5 Å or more, so that distance is too long if a like site lies nearer. By the forces that set off that motion, the phonons' mean energy is 15 meV, and so the Huang–Rhys factor is 286. The two states' parabolas cross 0.00 eV up, which is the classical barrier to capture without light. Any error in HSE06's gap passes into these energies. This capture is at the level (0/−1), 3.06 eV above the valence-band top and 4.15 eV below the conduction-band bottom. That isn't among the levels above, since the state at a charge of −1 misses being stable by 0.09 eV where it comes nearest. In that state, with one unpaired electron and 91% of the atoms' spin on two O, it has 1 C at 1.37 Å and 1 Mg at 2.02 Å, and one O atom has moved 0.9 Å away from it.", "That near the valence-band top, and at so high a charge, (+2/+1) may not lie in the gap at all, given the error of the correction for the cell's size.", "O₂ is taken as no richer than at 1000 K and 1 bar, and all else is at 0 K. With the Fermi level less than 2.57 eV below the conduction-band bottom its energy is below zero, so it would form until it had pushed the Fermi level back.", "The level (+2/+1) lies inside r²SCAN's own valence band, and would leave the gap if it moved with that edge to HSE06's. By this method, the last hole at a charge of +2 and +1 is bound hardly more deeply, if at all, than one that traps itself in the perfect crystal, which gains 1.05 eV with its self-interaction avoided. So it may belong or pass to the host, and those charges may not be stable. Each charge's spin was chosen in PBEsol, at a k-point that splits degenerate levels, so a higher one may be the true one. Only its likeliest places were calculated, so a lower one may have been missed. Only the nearest neighbours are listed, so longer bonds may be left out. HSE06 often makes so wide a gap too narrow, by a few tenths of an eV or, in the widest, by over 2 eV, so levels may lie further from one edge or both than is given, and one just inside the true gap may be missed. The edges' error also passes into the formation energies of charged states, and of those with a shallow or localised carrier."]}, "run_times": {"this_property": ["Our DFT code, r²SCAN single point (10 atoms, 98 k-points): 5 s on 4 vCPUs (AMD EPYC).", "Our DFT code, HSE06 single point with band energies (10 atoms, 4×4×4 k-mesh, bands at 3 k-points): 19 s on 16 vCPUs (AMD EPYC).", "Our DFT code, r²SCAN single point with band energies (10 atoms, 196 k-points, bands at 4 k-points): 6 s on 4 vCPUs (AMD EPYC).", "Our DFT code, r²SCAN DFPT Γ-point phonons, permittivity and Born charges with their ground state (10 atoms, 98 k-points, further k-points of its own for the field's response): 12 s on 16 vCPUs (AMD EPYC).", "pydefect, finite-size charge corrections, 17 runs: 1 to 3 s each on 4 vCPUs, summing to 42 s.", "Its runs, timed or not, include those on the perfect crystal, and any on an element, but not those behind its hull of competing phases."]}}